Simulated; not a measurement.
{"formula": "Sr2InGaO5", "space_group": "Cmc2_1", "property": "spontaneous polarisation and its reversal", "method": {"name": "r²SCAN, by the Berry phase along a path from a relaxed non-polar structure, at 0 K", "program": "The DFT code, with our own scripts for that structure, the path, the branch and the barrier", "known_error": "In our tests on 22 ferroelectric phases, the polarisation at 0 K was typically 28% from the one measured at finite temperature and usually too high, by half or more in all five with barriers under 5 meV per atom. At worst it was 6.6 times the measured one in SrBi₂Ta₂O₉ and 3.5 times in Sn₂P₂S₆, or 1.9 and 2.3 times other published values, which we took up only after seeing those misses. No measurement tests the barrier or the field."}, "notes": ["The polarisation is the change from the reference, a non-polar structure halfway to the reversed crystal, on the one branch that the Berry phase follows over 6 points of a path from there to the crystal, which are interpolated and not relaxed. It is the charge that this route carries, and one that moves other atoms, or turns whole molecules, can give another size or the opposite sign.", "The reference was relaxed with its symmetry held, and is given with its own axes, origin and order of sites.", "The shifts of the crystal's sites run from the reference to the crystal, and are measured from the mean of the O atoms.", "The reference is the top of the path. Another route could be easier.", "The ideal field comes from the path's steepest slope of the energy against the polarisation, with the whole crystal turning over at once. Real crystals switch at far lower fields, by moving the walls between domains, if they don't break down first.", "Of three far references that were found, DFT was given only the two that a learned potential, PET-OMat, chose after relaxing each itself. No value here is the potential's.", "References were sought only in the crystal's primitive cell. An antipolar order that needs a larger cell wasn't tried, and could lie far lower, even below the crystal.", "The remaining notes are on the crystal's structure and ground state.", "The gap in r²SCAN is typically 20 to 30% too narrow, by our tests."], "caution": "Some of these results are doubtful; see the notes after them.", "structure": {"cell": {"a": 3.286, "b": 14.198, "c": 10.529}, "sites": [["Sr", "4a", 0, 0.1184, 0], ["Sr", "4a", 0, 0.1324, 0.4251], ["In", "4a", 0, 0.2177, 0.7047], ["Ga", "4a", 0, 0.4948, 0.2376], ["O", "4a", 0, 0.0539, 0.6758], ["O", "4a", 0, 0.2868, 0.0685], ["O", "4a", 0, 0.2955, 0.3385], ["O", "4a", 0, 0.3764, 0.6962], ["O", "4a", 0, 0.5002, 0.9121]], "relaxed_in": "r²SCAN", "starting_structure": "a calculated one from the Alexandria database"}, "values": {"spontaneous_polarisation_μC_per_cm2": 42.6, "switching_barrier_upper_bound_meV_per_atom": 99.0, "polar_well_depth_upper_bound_meV_per_atom": 99.0, "ideal_switching_field_upper_bound_MV_per_cm": 43.8, "its_components_along_the_axes_μC_per_cm2": {"c": 42.6}, "quanta_between_branches_μC_per_cm2": {"c": 68.7}, "shifts_along_the_polarisation_Å": {"Sr1": 0.31, "Sr2": 0.2, "In": 0.17, "Ga": 0.52, "O1": -0.13, "O2": 0.19, "O3": 0.13, "O4": 0.08, "O5": -0.28}, "reference_band_gap_eV": 2.04, "reference_energy_above_the_crystal_meV_per_atom": 99.0, "reference_structure": {"space_group": "Cmcm", "cell": {"a": 3.322, "b": 14.662, "c": 9.907}, "sites": [["Sr", "8f", 0, 0.377, 0.0323], ["In", "4c", 0, 0.724, 0.25], ["Ga", "4c", 0, 0.006, 0.25], ["O", "4a", 0, 0, 0], ["O", "4c", 0, 0.5619, 0.25], ["O", "4c", 0, 0.8805, 0.25], ["O", "8f", 0, 0.2127, 0.112]]}}, "ground_state": {"method": "r²SCAN", "program": "dft", "energy_above_hull_meV_per_atom": 21, "magnetic_order": "none"}, "notes_on_the_results": {"notes": ["The path has a gap at every point that was calculated.", "The search went on to far references, which take a large shear, or a shift of over 1.2 Å for some atom or 0.56 Å as a root mean square. Their paths' values are printed only for comparison, since a real crystal may well not switch by so long a route.", "A far one, in space group Cccm, lies 241 meV per atom above the crystal. Its unrelaxed path's barrier is 241 meV per atom, and it carries 42.6 μC/cm².", "A far one, in space group C2/c, lies 329 meV per atom above the crystal. Its unrelaxed path's barrier is 329 meV per atom, and it carries 94.8 μC/cm²."]}, "run_times": {"this_property": ["r²SCAN relaxation, 5 runs (18 atoms): from 7 s (40 k-points, 2 steps) to 14 s (45 k-points, 11 steps) on 16 vCPUs (AMD EPYC), summing to 61 s.", "r²SCAN relaxation (18 atoms, 40 k-points, 2 steps): 15 s on 4 vCPUs (AMD EPYC).", "r²SCAN single point (18 atoms, 180 k-points): 26 s on 4 vCPUs (AMD EPYC).", "r²SCAN single point (18 atoms, 160 k-points): 8 s on 16 vCPUs (AMD EPYC).", "r²SCAN single point with band energies, 3 runs (18 atoms): from 10 s (40 k-points, bands at 70 k-points) to 12 s (40 k-points, bands at 97 k-points) on 16 vCPUs (AMD EPYC), summing to 34 s.", "r²SCAN single point with band energies, 4 runs (18 atoms): from 15 s (40 k-points, bands at 11 k-points) to 25 s (40 k-points, bands at 28 k-points) on 4 vCPUs (AMD EPYC), summing to 79 s.", "r²SCAN single point with Berry-phase polarisation, 6 runs (18 atoms, 192 k-points): 27 to 41 s each on 4 vCPUs (AMD EPYC), summing to 3.5 min.", "r²SCAN single point with Berry-phase polarisation, 20 runs (18 atoms, 192 k-points): 10 to 21 s each on 16 vCPUs (AMD EPYC), summing to 5.0 min.", "The learned potential PET-OMat, screening of polarisation-switching paths (18 atoms, 3 paths): 14 s on 4 vCPUs (Intel Xeon).", "Together these used 2.2 vCPU-hours."]}}